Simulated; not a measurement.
{"formula": "RhIrCu", "space_group": "P4/nmm", "property": "optical response and colour of a metal", "method": {"name": "r²SCAN", "program": "dft", "known_error": "In our tests on 21 metals, its reflectance near 633 nm missed the measured one by 4 percentage points in the median, but by 19 to 28 in copper, TiN and AuAl₂, and in an earlier test by 38 in VN."}, "notes": ["The spectrum is that of independent particles, without local fields or spin–orbit coupling. The free electrons' damping isn't calculated, but taken as 0.1 eV. The transitions between bands are smeared by 0.1 eV, and their lifetimes, which would smooth peaks and dips, are left out.", "A reflectance is a flat surface's at normal incidence, and the colour is that of its mirror reflection in daylight. They and ε are means over polarisations. The film is free-standing and has that mean ε, and the sunlight is AM1.5G. The sphere is far smaller than the wavelength, and a value for a range is a mean over photon energy.", "r²SCAN puts the filled d bands of Cu too high, so any transitions from them begin too low, in a true metal by some tenths of an eV.", "The lowest plasmon is taken as the first energy at which ε₁ rises through zero with an ε₂ under 2, or under 5 if that zero is sharp."], "values": {"unscreened_plasma_energy_of_free_electrons_eV": 6.75, "least_unscreened_plasma_energy_over_polarisations_eV": 5.49, "polarisation_of_plasmon_and_onset": "across c", "lowest_plasmon_eV": null, "interband_onset_eV": null, "reflectance_percent": {"450 nm": 71, "550 nm": 75, "633 nm": 76, "650 nm": 76}, "permittivity_at_633_nm": {"ε1": -25, "ε2": 32}, "interband_ε2": {"0.5 eV": 132, "0.75 eV": 96, "1 eV": 83, "1.25 eV": 59, "1.5 eV": 46, "2 eV": 30, "3 eV": 15, "5 eV": 5.6}, "plasmonic_quality_−ε1/ε2_at_633_nm": 0.78, "colour_CIELAB": {"L*": 89, "a*": 0, "b*": 3, "C*": 3}, "sunlight_absorbed_by_an_opaque_piece_percent": 22, "daylight_through_a_10_nm_film_percent": 12, "width_of_hyperbolic_range_eV": 0.0, "absorption_of_a_small_sphere_in_water_um2_per_um3": {"400 to 700 nm": 8.9, "700 to 1350 nm": 2.0}, "mean_interband_ε2_from_800_to_2500_nm": 79}, "structure": {"origin_choice": 2, "cell": {"a": 2.709, "c": 10.774}, "sites": [["Rh", "2c", 0.25, 0.25, 0.2378], ["Ir", "2c", 0.25, 0.25, 0.5887], ["Cu", "2c", 0.25, 0.25, 0.9273]], "relaxed_in": "r²SCAN", "starting_structure": "a calculated one from the Alexandria database"}, "ground_state": {"method": "r²SCAN", "program": "dft", "energy_above_hull_meV_per_atom": 20, "magnetic_order": "none"}, "notes_on_the_results": {"notes": ["The free electrons' plasma energy is 6.75 eV (7.3 across c and 5.5 along c). The plasmon is given for light polarised across c, where the crystal conducts best. That polarisation's ε₁ first rises through zero at 9.29 eV, but with an ε₂ of 2.9 that is too damped to count as a plasmon. With such a loss a zero counts only if its width is under a fifth of its energy, and this one's width is 6.32 eV. That polarisation has no plasmon up to 24 eV.", "For light polarised across c, the ε₂ of the transitions between bands is already over 1 at 0.3 eV, the lowest energy that is looked at, so no onset is given.", "At 633 nm, depending on the polarisation, it reflects 78% across c and 73% along c, a contrast of 4 points by the unrounded values.", "The absorption of a small sphere of it in water has no strong, clear peak between 0.5 and 5 eV, but rises to 85 μm² per μm³ by 5 eV. The sphere's plasmon needs ε₁ near −3.5 and a small ε₂."]}, "run_times": {"this_property": ["r²SCAN single point with independent-particle optics (6 atoms, 726 k-points, 363-point k-mesh for the optics, 102 bands, k·p interpolation between the k-points): 62 s on 4 vCPUs (AMD EPYC)."]}}